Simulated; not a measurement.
{"formula": "RbThBS4", "space_group": "P2_1/m", "property": "effective masses", "method": {"name": "r²SCAN without spin–orbit coupling or phonons, as the bare bands' conductivity masses, averaged over each edge's carriers at 300 K", "program": "The DFT code and BoltzTraP2 26.3.1", "known_error": "We have no test on the bands of thorium, whose masses depend strongly on the functional."}, "notes": ["A carrier's mass is the harmonic mean over directions.", "The distance to the next band is the least at one k-point, among the states within 0.1 eV of the edge.", "In reality an actinide's 5f bands are much changed by spin–orbit coupling and by correlation, which are left out, so the figures for any edge that is made of them are only a rough guide.", "Coordinates of k are in the reciprocal axes of the conventional cell.", "The remaining notes are on the crystal's structure and ground state.", "The gap in r²SCAN is typically 20 to 30% too narrow, by our tests."], "structure": {"cell": {"a": 6.159, "b": 6.425, "c": 9.112, "beta": 109.33}, "sites": [["Rb", "2e", 0.2228, 0.25, 0.4353], ["Th", "2e", 0.2609, 0.25, 0.9484], ["B", "2e", 0.6969, 0.25, 0.825], ["S", "2e", 0.8784, 0.25, 0.0491], ["S", "2e", 0.8769, 0.25, 0.688], ["S", "4f", 0.5018, 0.5074, 0.2119]], "relaxed_in": "r²SCAN", "starting_structure": "a calculated one from the Alexandria database"}, "values": {"electron_mass_mₑ": 2.8, "electron_masses_by_direction_mₑ": {"along b": 1.5, "along a": 3.1, "normal to the ab plane": 11}, "electron_density_of_states_mass_mₑ": 3.7, "effective_density_of_conduction_states_at_300_K_per_cm3": 1.8e+20, "conduction_bottom_at": "near k = (0.38, 0, −0.2)", "distance_to_the_next_conduction_band_eV": 0.23, "hole_mass_mₑ": 0.79, "hole_masses_by_direction_mₑ": {"along b": 0.29, "along a": 3.0, "normal to the ab plane": 30}, "hole_density_of_states_mass_mₑ": 2.1, "effective_density_of_valence_states_at_300_K_per_cm3": 7.7e+19, "valence_top_at": "Γ", "distance_to_the_next_valence_band_eV": 0.17}, "ground_state": {"method": "r²SCAN", "program": "dft", "energy_above_hull_meV_per_atom": 15, "magnetic_order": "none"}, "run_times": {"this_property": ["r²SCAN single point with band energies, 6 runs (14 atoms, 30 k-points): from 17 s (bands at 255 k-points) to 31 s (bands at 320 k-points) on 16 vCPUs (Intel Xeon), summing to 2.0 min.", "r²SCAN single point with band energies (14 atoms, 30 k-points, bands at 1 k-point): 16 s on 4 vCPUs (Intel Xeon).", "BoltzTraP2, band interpolation and Boltzmann transport (14 atoms, 7 bands, 772 irreducible k-points): 18 s on 4 vCPUs (AMD EPYC).", "Together these used 34 vCPU-minutes."]}}